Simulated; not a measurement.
{"formula": "TlCaSBr", "space_group": "R3m", "property": "effective masses", "method": {"name": "r²SCAN+rVV10 without spin–orbit coupling or phonons, as the bare bands' conductivity masses, averaged over each edge's carriers at 300 K", "program": "The DFT code and BoltzTraP2 26.3.1", "known_error": "In our tests against HSE06 with spin–orbit coupling, r²SCAN's mean masses were 8% off for the electrons of 12 semiconductors and 13% off for the holes of nine, which were mostly too light."}, "notes": ["A carrier's mass is the harmonic mean over directions.", "The distance to the next band is the least at one k-point, among the states within 0.1 eV of the edge.", "Spin–orbit coupling on its heavy atoms can change the masses markedly.", "Coordinates of k are in the reciprocal axes of the conventional cell.", "The remaining notes are on the crystal's structure and ground state.", "Without spin–orbit coupling, the gap in r²SCAN+rVV10 of a halide of Tl or Pb is typically about 10% too narrow.", "With spin–orbit coupling a gap in r²SCAN+rVV10 is usually too narrow, so it needn't be nearer the real one than the gap without."], "structure": {"cell": {"a": 4.102, "c": 23.835}, "sites": [["Tl", "3a", 0, 0, 0], ["Ca", "3a", 0, 0, 0.1937], ["S", "3a", 0, 0, 0.5881], ["Br", "3a", 0, 0, 0.7866]], "relaxed_in": "r²SCAN+rVV10", "starting_structure": "a calculated one from the Alexandria database"}, "values": {"electron_mass_mₑ": 1.2, "electron_masses_by_direction_mₑ": {"in the ab plane": 1.1, "along c": 1.4}, "electron_density_of_states_mass_mₑ": 2.6, "effective_density_of_conduction_states_at_300_K_per_cm3": 1.1e+20, "conduction_bottom_at": "zone-boundary point k = (0.5, 0, 0.5)", "distance_to_the_next_conduction_band_eV": 1.04, "hole_mass_mₑ": 0.64, "hole_masses_by_direction_mₑ": {"in the ab plane": 1.2, "along c": 0.33}, "hole_density_of_states_mass_mₑ": 0.74, "effective_density_of_valence_states_at_300_K_per_cm3": 1.6e+19, "valence_top_at": "zone-boundary point k = (0, 0, 1.5)", "distance_to_the_next_valence_band_eV": 0.69}, "ground_state": {"method": "r²SCAN+rVV10", "program": "dft", "energy_above_hull_meV_per_atom": 61, "magnetic_order": "none"}, "run_times": {"this_property": ["r²SCAN+rVV10 single point with band energies, 6 runs (4 atoms, 100 k-points): from 7 s (bands at 27 k-points) to 21 s (bands at 320 k-points) on 4 vCPUs (Intel Xeon), summing to 89 s.", "BoltzTraP2, band interpolation and Boltzmann transport (4 atoms, 2 bands, 581 irreducible k-points): 35 s on 4 vCPUs (AMD EPYC).", "Together these used 8.3 vCPU-minutes."]}}